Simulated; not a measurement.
{"formula": "Hf4TiPd", "space_group": "P4/mmm", "property": "electric field gradients and quadrupole couplings", "method": {"name": "r²SCAN", "program": "our DFT code", "known_error": "In our tests on 74 crystals, none a known magnet or with a U, 83 quadrupole couplings lay typically 10% from the measured ones, but small ones can be far off, and in four salts with nearly degenerate d orbitals Fe's Mössbauer splittings were mostly 1.6 to 3 times too large."}, "notes": ["The gradients are for atoms at rest. Vzz is the tensor's principal value of largest size. A coupling is the size of eQVzz/h, for the isotope's tabulated quadrupole moment Q (Stone, IAEA, INDC(NDS)-0833, 2021). A site's number counts its element's sites in the structure's order.", "Spin–orbit coupling is left out, which can move the gradients at and beside Hf. In our tests it moved some heavy elements' by next to nothing, and Bi's in Bi₂Se₃ by over half.", "The gradient at Pd is what is left of large parts that cancel. In our repeats of gradients over 0.3 × 10²¹ V/m² that passed our other checks, our DFT code's and VASP's sizes differed by over a quarter at 3 of 36 sites of Pd and 12 of 55 of Pt.", "The gradients are those of the magnetic state, whose order, uneven filling of the orbitals or slight distortion can give a site a gradient or an asymmetry that the structure's symmetry forbids. Where it makes a site's atoms differ, the largest is given. An NQR line leaves out the hyperfine field of that order, which would split it.", "The remaining notes are on the crystal's structure and ground state.", "r²SCAN can give a metal moments that are too large, or that the real one lacks, and can choose the wrong order."], "caution": "Some of these results are doubtful; see the notes after them.", "values": {"sites": {"Hf1": {"Vzz_1e21_V_per_m2": 6.12, "asymmetry": 0.0, "isotope": "177Hf", "quadrupole_coupling_size_MHz": 499, "highest_NQR_line_MHz": 107}, "Hf2": {"Vzz_1e21_V_per_m2": 4.43, "asymmetry": 0.0, "isotope": "177Hf", "quadrupole_coupling_size_MHz": 361, "highest_NQR_line_MHz": 77.3}, "Ti": {"Vzz_1e21_V_per_m2": -0.18, "asymmetry": 0.0, "Vzz_axis": "along c", "isotope": "49Ti", "quadrupole_coupling_size_MHz": 1.06, "highest_NQR_line_MHz": 0.227}, "Pd": {"Vzz_1e21_V_per_m2": -5.47, "asymmetry": 0.0, "isotope": "105Pd", "quadrupole_coupling_size_MHz": 87.3, "highest_NQR_line_MHz": 26.2}}}, "structure": {"cell": {"a": 3.236, "c": 11.538}, "sites": [["Hf", "2g", 0, 0, 0.35], ["Hf", "2h", 0.5, 0.5, 0.1726], ["Ti", "1a", 0, 0, 0], ["Pd", "1d", 0.5, 0.5, 0.5]], "relaxed_in": "r²SCAN", "starting_structure": "a calculated one from the Alexandria database"}, "ground_state": {"method": "r²SCAN", "program": "our DFT code", "energy_above_hull_meV_per_atom": 63, "magnetic_order": "antiferromagnetic"}, "notes_on_the_results": {"notes": ["At Ti, a coarser mesh of k-points changes the gradient by 10%.", "At Hf1, Hf2 and Pd, a coarser mesh of k-points may change the gradient by up to a quarter, or by 0.04 × 10²¹ V/m² where it is small."]}, "run_times": {"this_property": ["Our DFT code, r²SCAN single point with electric field gradients, 2 runs (12 atoms, spin-polarised): 22 s (384 k-points) and 55 s (768 k-points) on 16 vCPUs."]}}